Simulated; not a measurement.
{"subject": "A step of wet etching: the Si–C bond of Si(OH)₂F–CH₂SiH₃, attacked in water by HF with H₃O⁺, with 3 further water molecules", "context": "The cluster is a free molecule that stands for one site of SiC or SiCO, with no lattice to hold it. The etchant is met in acidified HF. Clusters and etchants are crossed systematically, so this needn't be a workable etch, and one step's rate isn't a film's etch rate.", "cluster_smiles": "O[Si:1](O)(F)[CH2:2][SiH3]", "etchant_smiles": "[FH:3].[OH3+]", "numbered_atoms": "1 is the centre, 2 leaves it, and 3 or an atom like it attacks. Protons on N, O, S and halogens are free to move, so the names are of the starting forms.", "total_charge": 1, "method": {"search": "A learned potential (OrbMol-v2), with a correction for the solvent that we fitted to DFT, searched at random for the complexes, intermediates and saddles, with protons passing directly or by way of the other molecules. It kept only paths on which the named etchant breaks the named bond, though a water may bind the centre too, and which leave the cluster's other bonds whole. So an attack by another of the molecules, on another bond or on a capping group may be faster. Most of that search ran on a quicker network that we taught to copy the potential, which then refined the lowest. All structures are closed shells, so no path by way of radicals, or of the solid's own electrons and holes, was searched.", "structures_and_vibrations": "B3LYP-D4 in PySCF, in a C-PCM continuum of water with SMD's radii (but at least 2 Å for metals), then converged the lowest candidates, followed each saddle downhill to both its ends by relaxations in short steps, and gave the vibrations, by differences of its forces. Its basis is def2-SVP on H to F, and def2-TZVP on heavier atoms without the main groups' f functions, with diffuse functions on N, chalcogens and halogens. Every structure, vibration and energy here is from DFT or beyond. ", "energies": "Final energies are single points by PySCF, in the def2-TZVPD basis with density fitting, in SMD's continuum of water at 25 °C, with SMD18's radii for Br and I and at least 2 Å for each metal. Elements past Kr have def2's scalar-relativistic core potentials, and there is no other relativity, no spin–orbit coupling and no counterpoise correction. The second continuum is C-PCM, with 1.2 times the van der Waals radii (1.32 Å for H, and at least 2.4 Å for metals) and no surface tensions. The values in a vacuum are on the same structures. There most ions with two or more negative charges don't bind their last electrons, which only the basis holds in. CCSD(T) is a composite estimate of its basis limit in a vacuum, with ωB97M-V's solvation energy added: Hartree–Fock in quadruple zeta, MP2's correlation extrapolated from triple and quadruple zeta (both by PySCF), and Psi4's DLPNO-CCSD(T) less its local MP2 in triple zeta, with its normal cut-offs, but for a tight one on pairs and looser ones on triples. The bases are jun-cc-pV(n+d)Z for H, B to F and Al to Cl, cc-pwCVnZ for the d block, and aug-cc-pwCVnZ less its highest diffuse shell for the heavier p block, with core potentials from Cu on. The d block's outer cores and the heavier p block's d shells are correlated, and other cores are frozen. On 14 small reactions of ours, the local approximation was 0.014 eV (0.6% of their mean size) from canonical CCSD(T) on average, and at most 0.04 eV (3%), and bound every complex a little too weakly.", "charges_and_bond_orders": "Charges, Wiberg's bond orders (both in intrinsic atomic orbitals) and frontier levels are ωB97M-V's in SMD. Atoms are numbered by their lines in that point's own structure, and angles are in degrees.", "free_energies": "A free energy adds to each method's energy the zero-point and thermal terms of a rigid rotor and harmonic oscillator, with Grimme's free-rotor entropy for soft modes, at 1 mol/L. Each state is the lowest arrangement that was found for it, with no symmetry number or entropy of conformers, so values are for one bond. Changes of conformer and of hydrogen bonds, the moves of protons away from an intermediate's centre or within the reactants' and products' complexes, and a metal's uptake of water are all taken to be fast.", "barriers_and_rates": "The barrier is the largest rise in free energy along the path, from the separate reactants, their complex, or any intermediate that is reached before that rise's top. B3LYP-D4, with estimated thermal terms, judges which minima off the path are so reached. But where such a minimum seemed deep enough to raise the barrier, and its way in lay within about 30 kJ/mol of that top, ωB97M-V at 25 °C settles it for all methods. Every method's barrier is along the path that is lowest by ωB97M-V, which needn't be its own lowest. Rates are Eyring's, with no tunnelling or recrossing. The continuum is that of pure water at 25 °C at every temperature, which is a rough stand-in for a hot or concentrated bath, and its own entropy is counted in the energy. Bringing molecules together costs a gas's entropy here, so a barrier from the separate reactants probably grows too fast with temperature, by roughly 15 kJ/mol in 100 K, and these rates give no reliable activation energy."}, "known_errors": "These calculations missed their check against measurements, in every method. On 31 measured rates of molecules in water, ωB97M-V's barriers are 13 kJ/mol (17%) off on average, which is over a hundredfold in rate. It orders 49 of 53 clearly different pairs of molecules' rates rightly, but its differences are about as far off as the measured ones are large. Against 19 etch rates of Si, Ge and their compounds, each taken as one site's barrier, it's 27 kJ/mol (30%) off, and orders only 16 of 21 clear pairs rightly, so it doesn't predict selectivities. Its 22 activation energies are 30 kJ/mol (51%) too low on average. No molecule tested an oxidation, fluoride's attack on Si, or any bond of Si or Ge but Si–O, and nothing tested HfO₂, ZrO₂, a low-k film or any III–V compound but AlN. In our own tests, three new searches in place of the one, with an earlier and less thorough way of following them up, moved 102 barriers by 4 kJ/mol (6%) on average, 13 of them by over 10, and by at most 26. Converging and vibrating the structures again in a triple-zeta basis on every atom moved 21 smaller cases' barriers by 1.2 kJ/mol (1.4%) on average, and by at most 4. The forces leave out the grid's response. Adding it, on a finer grid, moved 34 structures' free energies by 0.3 kJ/mol on average (0.4% of a typical barrier), and by at most 3.", "separate_reactants": {"about": "The zero of every level is the cluster alone at 1 mol/L, and the etchant together with its waters at 1 mol/L, each in the continuum. That leaves out the coming together of HF and H₃O⁺ from a dilute bath, whose free energy is +21 kJ/mol by ωB97M-V at 1 mol/L, from three waters round each.", "cluster": {"centre": "Si2", "centre's_charge": 1.91, "centre's_neighbours": [{"atoms": "Si2–C5", "group": "CH₂(Si), which leaves", "length_ang": 1.829, "bond_order": 0.81, "charge": -1.15}, {"atoms": "Si2–O1", "group": "OH", "length_ang": 1.635, "bond_order": 0.77, "charge": -0.91, "hydrogen_bonds_accepted": 0, "angle_from_the_leaving_atom": 110}, {"atoms": "Si2–O3", "group": "OH", "length_ang": 1.635, "bond_order": 0.77, "charge": -0.91, "hydrogen_bonds_accepted": 0, "angle_from_the_leaving_atom": 109}, {"atoms": "Si2–F4", "group": "F", "length_ang": 1.624, "bond_order": 0.62, "charge": -0.59, "hydrogen_bonds_accepted": 0, "angle_from_the_leaving_atom": 110}], "highest_filled_eV": -11.272, "lowest_empty_eV": 0.721}, "etchant_with_its_waters": {"molecules": "HF + H₃O⁺ + 3 H₂O", "highest_filled_eV": -12.274, "imaginary_modes_counted_as_real_per_cm": ["30i"]}}, "mechanism": "associative: the centre takes a new group, and the bond breaks afterwards", "lowest_path_found": [{"point": "the reactants' complex", "molecules": "Si₂CH₇O₂F + HF + H₃O⁺ + 3 H₂O", "free_energy_at_25_C_kJ_per_mol": {"ωB97M-V": 28.7, "PBE0-D3(BJ)": 22.5, "r²SCAN-D4": 24.7, "LC-ωPBE-D3(BJ)": 29.0, "ωB97M-V in C-PCM": 29.2}, "energy_without_thermal_terms_by_ωB97M-V_kJ_per_mol": -37.2, "centre": "Si2", "centre's_charge": 1.92, "centre's_neighbours": [{"atoms": "Si2–C5", "group": "CH₂(Si), which leaves", "length_ang": 1.83, "bond_order": 0.81, "charge": -1.15}, {"atoms": "Si2–O1", "group": "OH", "length_ang": 1.628, "bond_order": 0.78, "charge": -0.89, "hydrogen_bonds_accepted": 1, "angle_from_the_leaving_atom": 112}, {"atoms": "Si2–O3", "group": "OH", "length_ang": 1.647, "bond_order": 0.72, "charge": -0.88, "hydrogen_bonds_accepted": 1, "angle_from_the_leaving_atom": 114}, {"atoms": "Si2–F4", "group": "F", "length_ang": 1.62, "bond_order": 0.63, "charge": -0.58, "hydrogen_bonds_accepted": 0, "angle_from_the_leaving_atom": 109}]}, {"point": "saddle 1", "what": "Between the two ends of its descents, Si2–F7 forms and H19 moves from F7 to O11.", "unstable_mode_per_cm": "233i", "that_mode_mostly_changes": ["F7–H19", "Si2–F7", "O11–H19"], "free_energy_at_25_C_kJ_per_mol": {"ωB97M-V": 56.7, "PBE0-D3(BJ)": 57.9, "r²SCAN-D4": 51.5, "LC-ωPBE-D3(BJ)": 61.1, "ωB97M-V in C-PCM": 60.5}, "energy_without_thermal_terms_by_ωB97M-V_kJ_per_mol": -11.4, "centre": "Si2", "centre's_charge": 1.87, "centre's_neighbours": [{"atoms": "Si2–C5", "group": "CH₂(Si), which leaves", "length_ang": 1.844, "bond_order": 0.8, "charge": -1.13}, {"atoms": "Si2–O1", "group": "OH", "length_ang": 1.665, "bond_order": 0.71, "charge": -0.84, "hydrogen_bonds_accepted": 1, "angle_from_the_leaving_atom": 120}, {"atoms": "Si2–O3", "group": "OH", "length_ang": 1.666, "bond_order": 0.71, "charge": -0.87, "hydrogen_bonds_accepted": 1, "angle_from_the_leaving_atom": 119}, {"atoms": "Si2–F4", "group": "F", "length_ang": 1.654, "bond_order": 0.56, "charge": -0.62, "hydrogen_bonds_accepted": 0, "angle_from_the_leaving_atom": 101}, {"atoms": "Si2–F7", "group": "F", "length_ang": 2.216, "bond_order": 0.19, "charge": -0.58, "hydrogen_bonds_accepted": 1, "angle_from_the_leaving_atom": 83}], "other_changing_bonds": [{"atoms": "F7–H19", "length_ang": 1.17, "bond_order": 0.38}, {"atoms": "O11–H19", "length_ang": 1.18, "bond_order": 0.44}]}, {"point": "intermediate 1", "what": "an adduct", "molecules": "Si₂CH₇O₂F₂⁻ + 2 H₃O⁺ + 2 H₂O", "free_energy_at_25_C_kJ_per_mol": {"ωB97M-V": 38.4, "PBE0-D3(BJ)": 41.3, "r²SCAN-D4": 34.8, "LC-ωPBE-D3(BJ)": 42.7, "ωB97M-V in C-PCM": 48.1}, "energy_without_thermal_terms_by_ωB97M-V_kJ_per_mol": -40.0, "centre": "Si2", "centre's_charge": 1.87, "centre's_neighbours": [{"atoms": "Si2–C5", "group": "CH₂(Si), which leaves", "length_ang": 1.865, "bond_order": 0.76, "charge": -1.12}, {"atoms": "Si2–O1", "group": "OH", "length_ang": 1.685, "bond_order": 0.7, "charge": -0.86, "hydrogen_bonds_accepted": 1, "angle_from_the_leaving_atom": 123}, {"atoms": "Si2–O3", "group": "OH", "length_ang": 1.716, "bond_order": 0.61, "charge": -0.81, "hydrogen_bonds_accepted": 1, "angle_from_the_leaving_atom": 119}, {"atoms": "Si2–F4", "group": "F", "length_ang": 1.722, "bond_order": 0.49, "charge": -0.66, "hydrogen_bonds_accepted": 0, "angle_from_the_leaving_atom": 94}, {"atoms": "Si2–F7", "group": "F", "length_ang": 1.762, "bond_order": 0.43, "charge": -0.61, "hydrogen_bonds_accepted": 1, "angle_from_the_leaving_atom": 91}]}, {"point": "saddle 2", "what": "Between the two ends of its descents, Si2–C5 breaks and H25 moves from O10 to C5.", "unstable_mode_per_cm": "442i", "that_mode_mostly_changes": ["O10–H25", "C5–H25"], "free_energy_at_25_C_kJ_per_mol": {"ωB97M-V": 149.2, "PBE0-D3(BJ)": 152.1, "r²SCAN-D4": 138.0, "LC-ωPBE-D3(BJ)": 154.7, "ωB97M-V in C-PCM": 152.8}, "energy_without_thermal_terms_by_ωB97M-V_kJ_per_mol": 76.5, "centre": "Si2", "centre's_charge": 1.91, "centre's_neighbours": [{"atoms": "Si2–C5", "group": "CH₃(Si), which leaves", "length_ang": 2.004, "bond_order": 0.49, "charge": -1.09}, {"atoms": "Si2–O1", "group": "OH", "length_ang": 1.658, "bond_order": 0.73, "charge": -0.9, "hydrogen_bonds_accepted": 0, "angle_from_the_leaving_atom": 118}, {"atoms": "Si2–O3", "group": "OH", "length_ang": 1.68, "bond_order": 0.68, "charge": -0.83, "hydrogen_bonds_accepted": 1, "angle_from_the_leaving_atom": 123}, {"atoms": "Si2–F4", "group": "F", "length_ang": 1.694, "bond_order": 0.51, "charge": -0.64, "hydrogen_bonds_accepted": 0, "angle_from_the_leaving_atom": 87}, {"atoms": "Si2–F7", "group": "F", "length_ang": 1.692, "bond_order": 0.49, "charge": -0.62, "hydrogen_bonds_accepted": 1, "angle_from_the_leaving_atom": 86}], "other_changing_bonds": [{"atoms": "C5–H25", "length_ang": 1.236, "bond_order": 0.55}, {"atoms": "O10–H25", "length_ang": 1.486, "bond_order": 0.21}]}, {"point": "the products' complex", "molecules": "SiH₂O₂F₂ + SiCH₆ + H₃O⁺ + 3 H₂O", "free_energy_at_25_C_kJ_per_mol": {"ωB97M-V": -68.7, "PBE0-D3(BJ)": -61.1, "r²SCAN-D4": -70.9, "LC-ωPBE-D3(BJ)": -58.1, "ωB97M-V in C-PCM": -58.1}, "energy_without_thermal_terms_by_ωB97M-V_kJ_per_mol": -137.6, "centre": "Si2", "centre's_charge": 2.07, "centre's_neighbours": [{"atoms": "Si2–C5", "group": "CH₃(Si), which leaves", "length_ang": 3.846, "bond_order": 0, "charge": -0.88}, {"atoms": "Si2–O1", "group": "OH", "length_ang": 1.603, "bond_order": 0.82, "charge": -0.92, "hydrogen_bonds_accepted": 0}, {"atoms": "Si2–O3", "group": "OH", "length_ang": 1.61, "bond_order": 0.78, "charge": -0.91, "hydrogen_bonds_accepted": 1}, {"atoms": "Si2–F4", "group": "F", "length_ang": 1.6, "bond_order": 0.64, "charge": -0.58, "hydrogen_bonds_accepted": 0}, {"atoms": "Si2–F7", "group": "F", "length_ang": 1.598, "bond_order": 0.64, "charge": -0.58, "hydrogen_bonds_accepted": 0}]}], "barrier": {"at_25_C_kJ_per_mol": {"ωB97M-V": 149.2, "PBE0-D3(BJ)": 152.1, "r²SCAN-D4": 138.0, "LC-ωPBE-D3(BJ)": 154.7, "ωB97M-V in C-PCM": 152.8}, "range_over_the_methods_kJ_per_mol": 16.7, "that_range_as_percent_of_ωB97M-V's_barrier": 11, "by_ωB97M-V_it_runs": "from the separate reactants to saddle 2", "its_parts_by_ωB97M-V_kJ_per_mol": {"energy_in_a_vacuum": 27.6, "the_continuum": 48.9, "zero_point_energy": 13.9, "thermal_enthalpy": -2.4, "minus_T_times_entropy": 61.2}, "the_same_rise_by_the_structures'_B3LYP-D4_kJ_per_mol": 168.5}, "rates": [{"celsius": 25, "barrier_by_ωB97M-V_kJ_per_mol": 149.2, "log10_of_the_rate_per_second_with_1_mol_per_L_of_etchant_with_its_parts_together": {"ωB97M-V": -13.3, "PBE0-D3(BJ)": -13.9, "r²SCAN-D4": -11.4, "LC-ωPBE-D3(BJ)": -14.3, "ωB97M-V in C-PCM": -14.0}}, {"celsius": 80, "barrier_by_ωB97M-V_kJ_per_mol": 160.6, "log10_of_the_rate_per_second_with_1_mol_per_L_of_etchant_with_its_parts_together": {"ωB97M-V": -10.9, "PBE0-D3(BJ)": -11.3, "r²SCAN-D4": -9.2, "LC-ωPBE-D3(BJ)": -11.7, "ωB97M-V in C-PCM": -11.4}}], "another_path": {"mechanism": "associative: the centre takes a new group, and the bond breaks afterwards", "points": ["the reactants' complex", {"point": "saddle 3", "what": "Between the two ends of its descents, Si2–F7 forms, H24 moves from O9 to O1 and H26 moves from F7 to O10.", "unstable_mode_per_cm": "175i", "that_mode_mostly_changes": ["Si2–F7", "F7–H26"], "free_energy_at_25_C_kJ_per_mol": {"ωB97M-V": 61.7, "PBE0-D3(BJ)": 67.7, "r²SCAN-D4": 60.9, "LC-ωPBE-D3(BJ)": 68.3, "ωB97M-V in C-PCM": 73.6}, "energy_without_thermal_terms_by_ωB97M-V_kJ_per_mol": -6.7, "centre": "Si2", "centre's_charge": 1.88, "centre's_neighbours": [{"atoms": "Si2–C5", "group": "CH₂(Si), which leaves", "length_ang": 1.852, "bond_order": 0.78, "charge": -1.14}, {"atoms": "Si2–O1", "group": "OH", "length_ang": 1.67, "bond_order": 0.68, "charge": -0.83, "hydrogen_bonds_accepted": 1, "angle_from_the_leaving_atom": 117}, {"atoms": "Si2–O3", "group": "OH", "length_ang": 1.653, "bond_order": 0.76, "charge": -0.91, "hydrogen_bonds_accepted": 0, "angle_from_the_leaving_atom": 121}, {"atoms": "Si2–F4", "group": "F", "length_ang": 1.659, "bond_order": 0.55, "charge": -0.63, "hydrogen_bonds_accepted": 0, "angle_from_the_leaving_atom": 101}, {"atoms": "Si2–F7", "group": "F", "length_ang": 2.166, "bond_order": 0.21, "charge": -0.6, "hydrogen_bonds_accepted": 1, "angle_from_the_leaving_atom": 84}], "other_changing_bonds": [{"atoms": "O1–H24", "length_ang": 1.43, "bond_order": 0.23}, {"atoms": "F7–H26", "length_ang": 1.26, "bond_order": 0.3}, {"atoms": "O9–H24", "length_ang": 1.06, "bond_order": 0.59}, {"atoms": "O10–H26", "length_ang": 1.108, "bond_order": 0.52}]}, {"point": "intermediate 2", "what": "an adduct", "molecules": "Si₂CH₈O₂F₂ + H₃O⁺ + 3 H₂O", "free_energy_at_25_C_kJ_per_mol": {"ωB97M-V": 20.6, "PBE0-D3(BJ)": 26.3, "r²SCAN-D4": 24.2, "LC-ωPBE-D3(BJ)": 27.3, "ωB97M-V in C-PCM": 24.5}, "energy_without_thermal_terms_by_ωB97M-V_kJ_per_mol": -59.9, "centre": "Si2", "centre's_charge": 1.89, "centre's_neighbours": [{"atoms": "Si2–C5", "group": "CH₂(Si), which leaves", "length_ang": 1.855, "bond_order": 0.78, "charge": -1.13}, {"atoms": "Si2–O1", "group": "OH", "length_ang": 1.684, "bond_order": 0.67, "charge": -0.85, "hydrogen_bonds_accepted": 1, "angle_from_the_leaving_atom": 121}, {"atoms": "Si2–O3", "group": "OH₂", "length_ang": 1.949, "bond_order": 0.37, "charge": -0.71, "hydrogen_bonds_accepted": 0, "angle_from_the_leaving_atom": 90}, {"atoms": "Si2–F4", "group": "F", "length_ang": 1.633, "bond_order": 0.61, "charge": -0.59, "hydrogen_bonds_accepted": 0, "angle_from_the_leaving_atom": 122}, {"atoms": "Si2–F7", "group": "F", "length_ang": 1.688, "bond_order": 0.53, "charge": -0.64, "hydrogen_bonds_accepted": 0, "angle_from_the_leaving_atom": 96}]}, {"point": "saddle 4", "what": "Between the two ends of its descents, Si2–C5 breaks, H23 moves from O3 to O9, H25 moves from O10 to C5 and H26 moves from O11 to O10.", "unstable_mode_per_cm": "400i", "that_mode_mostly_changes": ["O10–H25", "C5–H25"], "free_energy_at_25_C_kJ_per_mol": {"ωB97M-V": 152.2, "PBE0-D3(BJ)": 153.4, "r²SCAN-D4": 139.5, "LC-ωPBE-D3(BJ)": 155.9, "ωB97M-V in C-PCM": 158.8}, "energy_without_thermal_terms_by_ωB97M-V_kJ_per_mol": 80.6, "centre": "Si2", "centre's_charge": 1.92, "centre's_neighbours": [{"atoms": "Si2–C5", "group": "CH₃(Si), which leaves", "length_ang": 2.002, "bond_order": 0.49, "charge": -1.08}, {"atoms": "Si2–O1", "group": "OH", "length_ang": 1.656, "bond_order": 0.74, "charge": -0.89, "hydrogen_bonds_accepted": 0, "angle_from_the_leaving_atom": 118}, {"atoms": "Si2–O3", "group": "OH", "length_ang": 1.684, "bond_order": 0.67, "charge": -0.82, "hydrogen_bonds_accepted": 1, "angle_from_the_leaving_atom": 123}, {"atoms": "Si2–F4", "group": "F", "length_ang": 1.691, "bond_order": 0.52, "charge": -0.64, "hydrogen_bonds_accepted": 0, "angle_from_the_leaving_atom": 87}, {"atoms": "Si2–F7", "group": "F", "length_ang": 1.693, "bond_order": 0.49, "charge": -0.61, "hydrogen_bonds_accepted": 1, "angle_from_the_leaving_atom": 87}], "other_changing_bonds": [{"atoms": "O3–H23", "length_ang": 1.478, "bond_order": 0.2}, {"atoms": "C5–H25", "length_ang": 1.229, "bond_order": 0.56}, {"atoms": "O9–H23", "length_ang": 1.042, "bond_order": 0.62}, {"atoms": "O10–H25", "length_ang": 1.505, "bond_order": 0.2}]}, "the products' complex"], "barrier_at_25_C_kJ_per_mol": {"ωB97M-V": 152.2, "PBE0-D3(BJ)": 153.4, "r²SCAN-D4": 139.5, "LC-ωPBE-D3(BJ)": 155.9, "ωB97M-V in C-PCM": 158.8}}, "net_reaction": {"about": "That bond's reaction with the neutral reagent, between separate molecules in the continuum with no explicit water, each at 1 mol/L but for water, which is pure. Against eight measured equilibria, ωB97M-V's net reactions are 28 kJ/mol (109%) too favourable for the four in which HF replaces a borate's OH, and 6 (47%) off on average for the rest. Against the NBS tables (Wagman et al., J. Phys. Chem. Ref. Data 11, Suppl. 2, 1982), ωB97M-V in SMD hydrates a lone HF 14 kJ/mol (43%) too weakly, and a water 4 kJ/mol (16%) too strongly, which by itself makes the side with HF too high.", "smiles": "F + O[Si](O)(F)C[SiH3] >> C[SiH3] + O[Si](O)(F)F", "free_energy_at_25_C_kJ_per_mol": {"ωB97M-V": -119.5, "PBE0-D3(BJ)": -113.0, "r²SCAN-D4": -127.0, "LC-ωPBE-D3(BJ)": -111.5, "CCSD(T)": -122.2, "ωB97M-V in C-PCM": -123.0}, "energy_without_thermal_terms_by_ωB97M-V_kJ_per_mol": -114.7}, "other_saddles_or_held_points": {"about": "These are the structures' own B3LYP-D4 energies, with no thermal terms, above the reactants' complex. None is on the paths above.", "list": [{"between": ["the reactants' complex", "an adduct"], "is_a_saddle": true, "energy_kJ_per_mol": 64.1, "changing_bonds_ang": ["Si–F 2.13", "O–H 1.04", "F–H 1.12", "O–H 1.50", "O–H 1.23"]}]}, "starts_in_the_search": 7871, "series": ["Si–CH₂SiH₃, with OH or F on the centre, in which what changes is the number of F groups on the centre", "Si(OH)₂F–CH₂SiH₃ with each etchant"], "structures_ang": {"the separate cluster": ["O 1.239 -0.969 -1.337", "Si 0.697 -0.942 0.206", "O -0.572 -1.939 0.470", "F 1.916 -1.478 1.137", "C 0.239 0.766 0.675", "Si -1.131 1.597 -0.307", "H 1.563 -1.793 -1.733", "H -0.510 -2.887 0.274", "H -0.060 0.757 1.738", "H 1.142 1.397 0.601", "H -0.752 1.716 -1.737", "H -1.381 2.959 0.229", "H -2.391 0.817 -0.216"], "the reactants' complex": ["O 0.737 -0.832 -1.252", "Si 0.347 -1.979 -0.163", "O 0.644 -1.343 1.327", "F 1.377 -3.217 -0.339", "C -1.363 -2.590 -0.391", "Si -2.790 -1.381 -0.187", "F 3.105 0.319 -1.201", "O -0.650 1.404 -1.979", "O 2.963 2.014 0.481", "O -1.064 2.406 0.248", "O 0.685 1.334 1.774", "H 1.644 -0.431 -1.253", "H 0.528 -1.880 2.126", "H -1.441 -3.055 -1.389", "H -1.510 -3.400 0.347", "H -2.838 -0.430 -1.325", "H -2.650 -0.608 1.072", "H -4.072 -2.129 -0.144", "H 3.070 1.055 -0.464", "H -1.489 1.164 -2.405", "H -0.901 1.991 -0.731", "H -0.194 0.546 -1.789", "H 2.168 1.807 1.040", "H 3.728 1.992 1.079", "H -0.376 1.990 0.894", "H -0.893 3.364 0.211", "H 0.588 1.538 2.718", "H 0.647 0.348 1.692"], "saddle 1": ["O 0.228 0.024 -1.675", "Si -0.549 -0.989 -0.606", "O -0.848 -0.324 0.892", "F -2.054 -0.766 -1.254", "C -0.353 -2.817 -0.757", "Si -0.815 -3.797 0.775", "F 1.500 -1.101 0.231", "O 0.326 2.048 1.590", "O -0.668 2.349 -2.357", "O -0.286 3.769 -0.389", "O 2.562 0.749 1.213", "H 1.194 0.064 -1.596", "H -1.790 -0.203 1.090", "H -1.002 -3.158 -1.581", "H 0.685 -3.072 -1.019", "H -0.745 -5.254 0.493", "H 0.103 -3.497 1.902", "H -2.202 -3.476 1.205", "H 2.045 -0.201 0.742", "H 0.084 2.326 2.487", "H -0.040 3.181 0.377", "H -0.187 1.220 1.407", "H -0.343 1.413 -2.122", "H -1.625 2.295 -2.530", "H -0.502 2.992 -1.487", "H 0.472 4.360 -0.533", "H 1.798 1.359 1.461", "H 3.013 0.503 2.039"], "intermediate 1": ["O -1.415 0.083 -1.992", "Si -1.089 0.944 -0.581", "O 0.553 1.253 -0.191", "F -1.127 2.440 -1.433", "C -2.424 1.434 0.626", "Si -1.769 2.210 2.198", "F -0.853 -0.599 0.237", "O 3.054 -1.877 0.357", "O 0.646 -2.526 -0.498", "O 0.161 -1.942 -2.881", "O 2.012 0.249 1.496", "H -1.613 0.660 -2.746", "H 0.899 2.103 -0.503", "H -3.109 2.161 0.160", "H -3.012 0.549 0.919", "H -2.877 2.560 3.127", "H -0.854 1.282 2.914", "H -1.014 3.457 1.906", "H -0.466 -1.206 -2.649", "H 3.472 -2.526 0.949", "H 2.448 -0.575 1.106", "H 3.724 -1.662 -0.315", "H 1.598 -2.332 -0.237", "H 0.079 -1.797 -0.100", "H -0.369 -2.606 -3.350", "H 0.524 -2.382 -1.533", "H 1.341 0.680 0.749", "H 1.481 -0.032 2.263"], "saddle 2": ["O -2.659 -0.729 -0.883", "Si -1.193 0.039 -0.788", "O -1.070 1.412 0.173", "F -1.443 0.971 -2.180", "C 0.364 -0.783 -1.744", "Si -0.577 -2.292 -2.501", "F -0.743 -0.917 0.534", "O -0.872 -0.734 3.282", "O -0.020 1.549 2.498", "O 1.748 1.354 -0.843", "O 2.478 1.208 1.820", "H -3.237 -0.424 -1.598", "H -1.196 2.257 -0.284", "H 0.735 -0.421 -2.721", "H 1.126 -1.401 -1.235", "H -1.086 -3.170 -1.432", "H -1.647 -1.828 -3.405", "H 0.473 -2.989 -3.275", "H 2.050 1.275 0.095", "H -1.749 -0.730 3.699", "H 3.113 1.884 2.111", "H -1.019 -1.040 2.364", "H -0.458 1.551 1.568", "H -0.353 0.680 2.935", "H 0.860 0.228 -1.233", "H 2.549 1.256 -1.383", "H 2.856 0.358 2.103", "H 0.971 1.434 2.325"], "the products' complex": ["O -2.624 1.016 1.111", "Si -1.572 0.439 2.173", "O -0.072 0.980 1.950", "F -1.569 -1.161 2.202", "C -0.617 -1.297 -1.124", "Si 0.338 -2.876 -0.828", "F -2.109 0.846 3.622", "O -1.770 1.858 -1.344", "O 2.428 0.591 -0.903", "O 0.559 2.251 -0.263", "O 2.089 -0.358 1.738", "H -2.351 1.286 0.197", "H 0.320 1.882 0.644", "H -0.637 -1.048 -2.197", "H -1.656 -1.394 -0.772", "H -0.297 -4.029 -1.521", "H 1.732 -2.753 -1.335", "H 0.409 -3.197 0.622", "H 2.221 -0.026 -1.625", "H 3.284 0.986 -1.136", "H -0.284 2.132 -0.817", "H -1.817 1.184 -2.043", "H -0.143 -0.461 -0.589", "H 0.759 0.376 1.949", "H 1.290 1.629 -0.617", "H -2.233 2.637 -1.696", "H 2.308 -0.170 0.798", "H 2.012 -1.323 1.805"], "saddle 3": ["O 0.688 -0.381 0.380", "Si 0.765 -1.666 -0.683", "O 1.700 -1.483 -2.034", "F 1.940 -2.455 0.181", "C -0.615 -2.900 -0.622", "Si -2.357 -2.256 -0.356", "F -0.620 -0.508 -1.881", "O -0.794 1.920 0.700", "O 2.346 0.582 1.960", "O -0.984 1.830 -1.852", "O 1.415 2.985 2.015", "H 0.002 0.323 0.350", "H 1.254 -1.022 -2.759", "H -0.380 -3.628 0.171", "H -0.611 -3.462 -1.572", "H -3.164 -3.294 0.346", "H -3.053 -1.960 -1.632", "H -2.388 -1.041 0.497", "H -1.594 1.956 1.248", "H -0.094 2.418 1.182", "H 2.055 1.563 2.014", "H -0.972 2.030 -0.854", "H 3.249 0.554 1.593", "H 1.688 0.107 1.279", "H -1.870 2.048 -2.191", "H -0.829 0.734 -1.908", "H 1.292 3.360 2.904", "H 1.931 3.645 1.523"], "intermediate 2": ["O 0.705 -1.173 0.819", "Si 1.559 0.265 1.014", "O 0.674 0.855 -0.620", "F 2.910 0.419 0.110", "C 0.833 1.702 1.935", "Si -0.635 1.268 3.020", "F 2.439 -0.347 2.318", "O -1.530 -1.565 -0.403", "O 1.312 -0.567 -2.807", "O -0.859 -2.247 -2.741", "O -2.053 1.000 -0.681", "H 0.906 -1.854 1.480", "H -0.308 0.985 -0.617", "H 1.610 2.102 2.608", "H 0.526 2.514 1.258", "H -1.058 2.450 3.816", "H -0.296 0.171 3.963", "H -1.794 0.828 2.201", "H 1.417 -0.030 -3.610", "H -1.882 -0.629 -0.511", "H -0.031 -1.722 -2.871", "H -0.648 -1.451 0.099", "H 2.170 -1.008 -2.685", "H 0.901 0.343 -1.447", "H -0.601 -3.178 -2.827", "H -1.282 -1.897 -1.360", "H -2.458 1.319 -1.504", "H -2.525 1.446 0.041"], "saddle 4": ["O -2.798 -0.983 -0.567", "Si -1.452 -0.019 -0.587", "O -1.501 1.454 0.228", "F -1.835 0.727 -2.055", "C 0.189 -0.719 -1.496", "Si -0.534 -2.429 -2.039", "F -0.868 -0.746 0.826", "O 1.599 -1.412 1.877", "O -0.329 2.062 2.373", "O 1.400 1.598 -0.803", "O 1.979 1.215 1.853", "H -3.418 -0.841 -1.297", "H -1.755 2.227 -0.299", "H 0.480 -0.420 -2.520", "H 1.044 -1.167 -0.955", "H -0.892 -3.230 -0.854", "H -1.674 -2.231 -2.954", "H 0.596 -3.055 -2.758", "H 0.880 2.416 -0.866", "H 0.715 -1.336 1.463", "H 2.742 1.542 2.356", "H 2.136 -1.899 1.233", "H -0.852 1.802 1.510", "H -0.722 1.582 3.125", "H 0.561 0.384 -1.100", "H 1.686 1.539 0.142", "H 1.972 0.216 1.920", "H 0.653 1.724 2.244"]}, "run_times": ["search by a learned potential (OrbMol-v2) plus a model of solvation (28 atoms): 752 s on 32 vCPUs (Intel Xeon).", "convergence of saddles, with the descents to their ends, by B3LYP-D4 in C-PCM water, in PySCF, 6 runs (28 atoms): 126 to 1,412 s each on 8 vCPUs (AMD EPYC).", "relaxation of the lowest candidates by B3LYP-D4 in C-PCM water, in PySCF, 4 runs (28 atoms): 364 to 922 s each on 8 vCPUs (AMD EPYC).", "vibrations by B3LYP-D4 in C-PCM water, in PySCF, 8 runs (28 atoms): 800 to 1,406 s each on 16 vCPUs (AMD EPYC, Intel Xeon).", "def2-TZVPD single points in PySCF, in four functionals in SMD water, and in ωB97M-V also in C-PCM and a vacuum, 14 runs (2 to 28 atoms): 11 to 1,184 s each on 4 vCPUs (AMD EPYC, Intel Xeon).", "search by a learned potential (OrbMol-v2) plus a model of solvation, 2 runs (13 to 15 atoms): 39 to 392 s each on 16 vCPUs (AMD EPYC).", "relaxation of the lowest candidates by B3LYP-D4 in C-PCM water, in PySCF, 5 runs (2 to 15 atoms): 12 to 165 s each on 4 vCPUs (AMD EPYC, Intel Xeon).", "vibrations by B3LYP-D4 in C-PCM water, in PySCF, 5 runs (2 to 15 atoms): 7 to 311 s each on 4 vCPUs (AMD EPYC, Intel Xeon).", "search by a learned potential (OrbMol-v2) plus a model of solvation, 3 runs (2 to 8 atoms): 11 to 118 s each on 4 vCPUs (AMD EPYC, Intel Xeon)."]}